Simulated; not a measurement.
{"formula": "Ag4F3", "space_group": "Amm2", "property": "Bader charges", "method": {"name": "r²SCAN, with Bader's analysis of the density", "program": "our DFT code", "known_error": "In our tests on over 100 crystals, our DFT code's and VASP's mean charges of an element differed by 0.01 e in the median, and by about 0.3 e at most, in perchlorates, where our DFT code's match a calculation with all the electrons."}, "notes": ["Sites are numbered by element in the order of the structure's list, and are given only where an element's atoms differ by 0.05 e or more.", "A Bader charge is not an oxidation state: in a salt it's usually smaller, and in an alloy it also counts how the atoms share the space.", "Our own script averages the atoms' charges, and gives any maximum of the density on a bond between two like atoms of a non-metal or metalloid to those atoms.", "Electrons between the atoms, as in an electride, count as an atom's unless the density has a maximum there."], "caution": "The crystal's structure or ground state is in some doubt; see the notes after the results.", "values": {"mean_charges_e": {"Ag": 0.54, "F": -0.73}, "charges_of_unlike_sites_e": {"Ag1": 0.2, "Ag2": 0.9, "Ag3": 0.5, "Ag4": 0.58}, "mean_basin_volumes_Å3": {"Ag": 16.6, "F": 11.8}}, "structure": {"cell": {"a": 3.353, "b": 3.105, "c": 19.534}, "sites": [["Ag", "2a", 0, 0, 0], ["Ag", "2a", 0, 0, 0.2549], ["Ag", "2b", 0.5, 0, 0.4135], ["Ag", "2b", 0.5, 0, 0.5882], ["F", "2a", 0, 0, 0.1303], ["F", "2a", 0, 0, 0.8615], ["F", "2b", 0.5, 0, 0.7336]], "relaxed_in": "r²SCAN", "starting_structure": "a calculated one from the Alexandria database"}, "ground_state": {"method": "r²SCAN", "program": "our DFT code", "energy_above_hull_meV_per_atom": 72, "magnetic_order": "none", "kind_of_order_is_decided_in_this_method": false}, "notes_on_the_results": {"notes": ["The remaining notes are on the crystal's structure and ground state.", "Another structure of this formula, one from our own calculations in space group Cm, lies 67 meV per atom below the crystal."]}, "run_times": {"this_property": ["Our DFT code, r²SCAN single point with Bader charges (7 atoms, 880 k-points): 38 s on 4 vCPUs (AMD EPYC)."]}}